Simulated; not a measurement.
{"formula": "La2Pd2GeP", "space_group": "P-6m2", "property": "orbital make-up of the electronic states", "method": {"name": "r²SCAN, with Löwdin's projections of the states", "program": "our DFT code", "known_error": "In our tests on 61 crystals, our DFT code and VASP agreed within 0.05 eV on a centre and 1 point on a share nine times in ten, but another choice of orbitals often changes a share by 10 to 60% of itself, and typically moves a centre by 0.1 eV, or by 0.3 for an early metal's d and 0.7 for a metal's p."}, "notes": ["Our DFT code projects the states on free atoms' orbitals, made orthogonal by Löwdin's method, and our own script averages over energy, so counts and shares are approximate.", "A shell's centre is the mean energy of the middle 80% of its filled states, over all its element's atoms, and its marks are the means around their 10% and 90% points. Its count includes its share of the bonds, so a formally empty shell has one too.", "Energies are from the Fermi level, and states are counted down to −12 eV, or −17 for La 5d, Ge 4s, Ge 4p and P 3p. A shell may have gaps between its marks, so its centre is a mean and needn't be a level. Weight in a distant band can pull a mark far out, and the centre too.", "Densities of states are of both spins, and are converged to about 5%, except beside narrow peaks and in dips. Those at the Fermi level are averaged over about 0.1 eV, so beside a steep edge they take in its tail.", "The rest of the states lies in shells that aren't named, such as most elements' outer s, or in no orbital, as between the atoms. Most metals' empty p shells aren't projected on, so their neighbours' counts and shares take in part of that weight.", "The d shell of La is wide enough to take in part of the neighbours' states, so its weight in the filled states and at the Fermi level can be too high.", "The f shell of La is empty in the free atom, so its count is mixed in from other states, and its weight in the filled states and at the Fermi level depends much on the projection."], "structure": {"cell": {"a": 4.309, "c": 8.266}, "sites": [["La", "2g", 0, 0, 0.2427], ["Pd", "1c", "1/3", "2/3", 0], ["Pd", "1f", "2/3", "1/3", 0.5], ["Ge", "1d", "1/3", "2/3", 0.5], ["P", "1e", "2/3", "1/3", 0]], "relaxed_in": "r²SCAN", "starting_structure": "a calculated one from the Open Quantum Materials Database"}, "values": {"filled_shells": {"La 5d": {"electrons_per_atom": 1.9, "centre_eV": -2.48, "lower_mark_eV": null, "upper_mark_eV": -0.3}, "La 4f": {"electrons_per_atom": 0.2, "centre_eV": -1.66, "lower_mark_eV": -4.6, "upper_mark_eV": -0.2}, "Pd 4d": {"electrons_per_atom": 9.2, "centre_eV": -3.22, "lower_mark_eV": -4.5, "upper_mark_eV": -1.7}, "Ge 4s": {"electrons_per_atom": 1.4, "centre_eV": -8.37, "lower_mark_eV": -8.9, "upper_mark_eV": -4.4}, "Ge 4p": {"electrons_per_atom": 3.1, "centre_eV": -2.0, "lower_mark_eV": -4.3, "upper_mark_eV": -0.2}, "P 3p": {"electrons_per_atom": 3.8, "centre_eV": -2.95, "lower_mark_eV": -4.9, "upper_mark_eV": -0.7}}, "states_at_the_fermi_level_per_eV_per_atom": 0.48, "mean_states_per_eV_per_atom_in_ranges_from_the_fermi_level": {"−1.5 to 0 eV": 0.7, "−0.3 to 0 eV": 0.82, "0 to 0.3 eV": 0.24, "0 to 1.5 eV": 0.48}, "shares_at_the_fermi_level_percent": {"Ge 4p": 32, "La 5d": 29, "Pd 4d": 21, "P 3p": 9, "La 4f": 4, "the rest": 5}, "states_at_the_fermi_level_per_eV_per_atom_of_its_element": {"La 5d": 0.41, "La 4f": 0.061, "Pd 4d": 0.3, "Ge 4s": 0.012, "Ge 4p": 0.92, "P 3p": 0.24}}, "ground_state": {"method": "r²SCAN", "program": "our DFT code", "energy_above_hull_meV_per_atom": 11, "magnetic_order": "none"}, "notes_on_the_results": {"notes": ["Part of La 5d lies far down, among the s bands, which pull its lower mark down to −7.3 eV, so that isn't given as a value.", "Within 1.5 eV of the Fermi level the density of states, per eV and atom and averaged over about 0.1 eV, is highest (1.01) at +1.05 eV. It stays above half of that from +0.73 to +1.28 eV. Within 1.5 eV of the Fermi level it is lowest (0.14) at +0.40 eV."]}, "run_times": {"this_property": ["Our DFT code, r²SCAN single point with density of states (6 atoms, 500 k-points, 2,592-point k-mesh for the density of states): 46 s on 4 vCPUs (AMD EPYC)."]}}